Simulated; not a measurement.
{"material": "amorphous SiO₂/largely crystalline HfO₂ with an oxide layer of 75% Ba and 25% V", "family": "dipole layers between amorphous silica and largely crystalline hafnia", "design": {"dopant": "V", "codopant": "Ba", "share": 75}, "added_cations_1e14_per_cm2": {"Ba": 5.44, "V": 1.81}, "method": "Learned potentials made this structure. NEP89 quenched the two films, and PET-MAD relaxed them, and then, with every mass set to 25 u, melted the middle of the stack at 5000 K, held it at 3200 K for 4.5 ps, cooled it to 1400 K in 9 ps and then to 100 K, and relaxed it. r²SCAN at 500 eV (PAW, Γ point, dipole correction) then relaxed it for up to 12 steps, towards 0.12 eV/Å. Atoms tagged 0 stayed where the potentials put them, and those tagged 2 moved as one body. The undoped stacks' and crystalline oxides' values were calculated beforehand in the DFT code, with the same PAW files. A threshold shift is the vacuum step of a blank, which is the same stack with a layer of HfO₂, less this stack's.", "check_against_measurements": "This method missed its check: for six elements, differences between mean shifts were 0.32 V off, where 0.25 was allowed and predicting no change gives 0.44. That supports a large change's direction, and not its size. The other quantities are unchecked. No measured shift was compared for Ba. No measured shift was compared for V.", "limits": "There is no silicon channel, gate metal or fixed charge, and the layer was put at the interface by hand. The potentials have no explicit long-range electrostatics. PET-MAD's energies favour large dipoles more than r²SCAN's do, so it probably exaggerates differences between layers. The slab's free faces can set its gap. The melt's height is fixed by an assumed volume for each oxide, which the added thickness mostly repeats.", "note": "This is one small glass. Its step scatters from glass to glass by 0.6 to 1.2 V, depending on the layer, so only the mean of many is a prediction. A state's shares are as the DFT code divides it among the atoms, and another division would give other shares.", "zero_of_the_shifts": "The blank only adds HfO₂ to HfO₂, which should shift nothing, yet its vacuum step lies 0.26 ± 0.05 V from that of the stack with no layer, for an unknown cause. So the zero of these shifts is unsure by about that much, and those from the blank were mostly more negative than the measured ones.", "threshold_shift_of_all_cells_V": {"mean": -1.229, "standard_error": 0.091, "cells": 128, "mean_from_the_stack_with_no_layer": -0.965}, "r2SCAN": {"vacuum_step_hafnia_less_silica_eV": -0.149, "slab_gap_eV": 2.357, "highest_filled_state_shares": {"O": 0.93, "Si": 0.05, "Hf": 0.0, "Ba": 0.02, "V": 0.0}, "lowest_empty_state_shares": {"O": 0.28, "Si": 0.01, "Hf": 0.02, "Ba": 0.01, "V": 0.69}, "threshold_shift_V": -1.41, "largest_force_left_eV_per_angstrom": 0.07, "dopants": {"Ba": {"effective_coordination_number": 5.08, "oxygen_bond_angstrom": 2.674, "share_of_its_oxygens_on_Si": 0.62, "share_of_its_oxygens_on_Hf": 0.35}, "V": {"effective_coordination_number": 3.8, "oxygen_bond_angstrom": 1.713, "share_of_its_oxygens_on_Si": 0.12, "share_of_its_oxygens_on_Hf": 0.62}}, "Si_O_Si_bridges": 42, "oxygens_on_one_Si": 12, "O_O_bonds": 0}, "structure_from_the_learned_potentials": {"cell_angstrom": [10.5, 10.5, 30.0], "elements": "O O Si O O O O Si Si O O Si O O O Si O O Si Si Si O O Si O O O Si O O Si Si O O O O O Si Si O O O Si Si O O Si O O Si O O O O O O O O O Si O Si Si O O O O Si Si O O Si O Hf O Hf O Hf Hf O O Hf Hf O O O O Hf O O O O O O O Hf O Hf O Hf O Hf O O Hf O O Hf O O O Hf O Hf O O O O O Hf O O O Hf O O O O Hf Hf O Hf Hf Hf O O O Hf O O O O O Hf O O Ba O Ba Ba O O O Ba V Ba O V O O O O Ba", "tags": "0111010001010011100100100000110011000100101011101110101000011010111101111122111211212222112221121111121221112222222211111211121212211212222112221111111111111111111", "positions_angstrom": [[2.293, 9.936, 7.306], [7.751, 0.652, 10.292], [5.228, 6.117, 17.424], [3.248, 5.072, 11.057], [10.026, 10.475, 7.512], [7.878, 6.847, 10.101], [7.614, 9.796, 6.203], [3.198, 8.731, 6.712], [0.568, 2.601, 8.779], [4.275, 1.633, 12.704], [9.346, 1.275, 5.415], [3.849, 1.274, 11.178], [1.461, 1.271, 8.787], [9.196, 4.045, 5.546], [6.638, 0.98, 13.668], [6.376, 6.276, 9.89], [7.173, 3.648, 14.039], [6.15, 9.936, 8.358], [1.002, 10.329, 8.206], [7.732, 2.195, 13.768], [3.392, 6.002, 7.588], [3.493, 7.612, 7.865], [0.96, 5.441, 16.257], [0.441, 7.893, 5.912], [5.853, 1.203, 6.397], [0.282, 7.858, 7.553], [1.754, 5.787, 7.655], [6.083, 5.442, 6.854], [5.143, 7.113, 10.618], [5.046, 0.348, 10.569], [0.398, 6.431, 8.364], [9.341, 2.633, 6.335], [9.268, 5.507, 12.013], [3.774, 2.647, 10.298], [2.081, 8.043, 5.64], [0.166, 2.857, 7.237], [4.703, 9.292, 6.23], [3.128, 4.02, 9.803], [6.062, 10.117, 6.742], [10.09, 9.16, 5.33], [4.472, 1.426, 15.271], [6.029, 2.026, 8.857], [4.719, 5.759, 11.526], [9.2, 10.286, 6.106], [0.985, 9.462, 9.582], [1.522, 3.753, 9.493], [1.166, 10.017, 11.128], [9.614, 5.577, 7.768], [10.255, 0.358, 11.385], [4.99, 0.736, 13.929], [9.806, 2.434, 9.88], [6.267, 6.156, 8.297], [4.649, 5.943, 13.084], [4.55, 5.86, 6.387], [2.369, 0.667, 11.185], [10.116, 6.56, 5.4], [7.469, 5.895, 6.08], [5.995, 3.833, 6.858], [8.076, 2.392, 7.315], [6.281, 0.576, 9.551], [3.914, 6.005, 16.467], [9.087, 5.544, 6.191], [9.078, 1.359, 10.953], [3.85, 4.76, 8.558], [1.5, 8.935, 12.188], [9.476, 7.872, 12.013], [5.979, 4.928, 10.777], [9.264, 6.715, 10.891], [6.465, 2.39, 7.34], [8.681, 2.12, 12.377], [0.094, 6.536, 9.932], [9.793, 6.711, 13.197], [6.475, 4.546, 20.875], [8.27, 0.638, 20.524], [4.73, 0.467, 22.66], [8.222, 1.729, 24.239], [6.461, 6.314, 16.423], [1.357, 6.118, 20.502], [2.976, 3.697, 19.095], [6.468, 2.88, 24.668], [4.512, 2.342, 19.359], [6.567, 8.562, 19.367], [9.968, 4.315, 23.137], [3.075, 5.833, 18.962], [4.729, 5.717, 22.655], [9.975, 0.439, 24.613], [1.219, 0.472, 22.656], [4.724, 6.977, 24.236], [0.743, 10.009, 18.864], [9.998, 7.067, 20.833], [9.978, 8.13, 24.666], [8.225, 8.445, 22.853], [4.727, 8.444, 22.848], [6.515, 9.817, 21.04], [0.925, 7.312, 18.786], [4.723, 1.729, 24.239], [6.617, 2.799, 17.012], [4.532, 6.173, 20.526], [8.241, 9.749, 19.074], [6.549, 3.31, 19.204], [6.398, 7.123, 20.78], [1.22, 1.73, 24.238], [5.154, 10.021, 18.905], [1.219, 3.196, 22.846], [1.221, 6.98, 24.233], [2.99, 7.234, 21.037], [8.356, 1.859, 18.597], [10.056, 3.293, 19.346], [6.479, 0.439, 24.611], [4.722, 3.191, 22.844], [2.971, 5.687, 24.598], [9.975, 9.567, 23.14], [8.218, 5.723, 22.656], [2.97, 4.31, 23.134], [8.219, 3.196, 22.848], [1.214, 5.72, 22.653], [1.639, 2.206, 19.465], [3.088, 4.507, 21.003], [8.234, 7.274, 18.943], [9.915, 8.515, 19.397], [6.648, 1.841, 20.605], [2.972, 8.127, 24.664], [3.017, 10.392, 20.877], [4.874, 0.641, 20.498], [9.861, 4.523, 21.003], [6.473, 5.687, 24.612], [2.379, 8.388, 16.406], [6.472, 8.129, 24.67], [2.149, 6.724, 17.293], [6.478, 9.562, 23.142], [8.23, 0.472, 22.657], [1.142, 0.542, 20.476], [8.22, 5.896, 20.517], [6.471, 4.314, 23.139], [9.913, 1.799, 20.693], [9.97, 2.881, 24.666], [2.972, 0.438, 24.606], [8.224, 6.977, 24.24], [2.971, 2.879, 24.664], [5.276, 4.771, 18.434], [9.942, 9.762, 21.052], [1.224, 8.447, 22.842], [9.969, 5.688, 24.608], [2.975, 9.563, 23.139], [0.758, 6.188, 13.497], [2.716, 3.321, 17.054], [4.738, 3.956, 14.874], [4.781, 9.654, 13.912], [6.88, 8.509, 14.798], [0.764, 3.878, 12.36], [1.218, 3.141, 14.787], [8.818, 6.936, 14.426], [5.135, 7.325, 18.529], [2.841, 7.828, 13.817], [7.8, 1.582, 16.844], [8.526, 4.961, 16.025], [8.297, 4.443, 18.964], [1.185, 3.714, 16.334], [8.565, 1.863, 15.222], [7.094, 0.133, 16.693], [1.031, 4.617, 19.067], [10.332, 3.085, 17.195], [3.24, 0.163, 17.16]]}, "structure_after_r2SCAN": {"cell_angstrom": [10.5, 10.5, 30.0], "elements": "O O Si O O O O Si Si O O Si O O O Si O O Si Si Si O O Si O O O Si O O Si Si O O O O O Si Si O O O Si Si O O Si O O Si O O O O O O O O O Si O Si Si O O O O Si Si O O Si O Hf O Hf O Hf Hf O O Hf Hf O O O O Hf O O O O O O O Hf O Hf O Hf O Hf O O Hf O O Hf O O O Hf O Hf O O O O O Hf O O O Hf O O O O Hf Hf O Hf Hf Hf O O O Hf O O O O O Hf O O Ba O Ba Ba O O O Ba V Ba O V O O O O Ba", "tags": "0111010001010011100100100000110011000100101011101110101000011010111101111122111211212222112221121111121221112222222211111211121212211212222112221111111111111111111", "positions_angstrom": [[2.293, 9.936, 7.306], [7.767, 0.654, 10.272], [5.458, 6.116, 17.304], [3.282, 5.011, 11.053], [10.026, 10.475, 7.512], [7.89, 6.805, 10.106], [7.614, 9.796, 6.203], [3.198, 8.731, 6.712], [0.568, 2.601, 8.779], [4.337, 1.631, 12.667], [9.346, 1.275, 5.415], [3.873, 1.25, 11.164], [1.461, 1.271, 8.787], [9.196, 4.045, 5.546], [6.737, 1.058, 13.595], [6.393, 6.232, 9.891], [7.347, 3.709, 14.0], [6.15, 9.936, 8.358], [1.002, 10.329, 8.206], [7.856, 2.239, 13.722], [3.392, 6.002, 7.588], [3.493, 7.612, 7.865], [1.191, 5.434, 16.103], [0.441, 7.893, 5.912], [5.853, 1.203, 6.397], [0.282, 7.858, 7.553], [1.754, 5.787, 7.655], [6.083, 5.442, 6.854], [5.154, 7.047, 10.622], [5.06, 0.318, 10.551], [0.398, 6.431, 8.364], [9.341, 2.633, 6.335], [9.314, 5.524, 12.042], [3.776, 2.604, 10.249], [2.081, 8.043, 5.64], [0.166, 2.857, 7.237], [4.703, 9.292, 6.23], [3.141, 3.988, 9.788], [6.062, 10.117, 6.742], [10.09, 9.16, 5.33], [4.592, 1.321, 15.22], [6.029, 2.026, 8.857], [4.758, 5.673, 11.516], [9.2, 10.286, 6.106], [1.014, 9.447, 9.569], [1.532, 3.747, 9.48], [1.182, 10.007, 11.119], [9.614, 5.577, 7.768], [10.275, 0.359, 11.32], [5.112, 0.709, 13.848], [9.8, 2.448, 9.841], [6.267, 6.156, 8.297], [4.716, 5.844, 13.069], [4.55, 5.86, 6.387], [2.397, 0.643, 11.174], [10.116, 6.56, 5.4], [7.469, 5.895, 6.08], [5.995, 3.833, 6.858], [8.076, 2.392, 7.315], [6.294, 0.575, 9.548], [4.153, 6.008, 16.339], [9.087, 5.544, 6.191], [9.099, 1.364, 10.915], [3.85, 4.76, 8.558], [1.49, 8.946, 12.205], [9.513, 7.887, 11.972], [6.013, 4.861, 10.739], [9.278, 6.696, 10.896], [6.465, 2.39, 7.34], [8.767, 2.162, 12.316], [0.104, 6.507, 9.929], [9.949, 6.757, 13.157], [6.742, 4.558, 20.728], [8.544, 0.636, 20.388], [5.013, 0.476, 22.515], [8.505, 1.737, 24.094], [6.697, 6.336, 16.319], [1.624, 6.122, 20.365], [3.255, 3.716, 18.956], [6.751, 2.888, 24.523], [4.771, 2.349, 19.253], [6.837, 8.567, 19.227], [10.251, 4.323, 22.992], [3.333, 5.852, 18.833], [5.012, 5.725, 22.51], [10.258, 0.447, 24.468], [1.502, 0.481, 22.511], [5.007, 6.985, 24.091], [1.014, 10.027, 18.726], [10.261, 7.085, 20.701], [10.261, 8.138, 24.521], [8.508, 8.453, 22.708], [5.01, 8.452, 22.703], [6.794, 9.822, 20.891], [1.191, 7.32, 18.652], [5.006, 1.738, 24.094], [6.816, 2.753, 16.909], [4.797, 6.201, 20.406], [8.512, 9.747, 18.933], [6.795, 3.31, 19.086], [6.679, 7.136, 20.641], [1.503, 1.738, 24.093], [5.418, 10.017, 18.767], [1.502, 3.205, 22.702], [1.504, 6.988, 24.088], [3.25, 7.249, 20.907], [8.627, 1.834, 18.441], [10.334, 3.296, 19.206], [6.762, 0.447, 24.466], [5.005, 3.199, 22.699], [3.254, 5.696, 24.454], [10.258, 9.575, 22.995], [8.501, 5.731, 22.511], [3.254, 4.318, 22.989], [8.502, 3.204, 22.704], [1.497, 5.728, 22.508], [1.909, 2.217, 19.318], [3.365, 4.517, 20.856], [8.511, 7.263, 18.796], [10.186, 8.519, 19.262], [6.929, 1.844, 20.463], [3.255, 8.135, 24.52], [3.288, 10.413, 20.719], [5.15, 0.638, 20.356], [10.154, 4.54, 20.846], [6.756, 5.696, 24.467], [2.587, 8.364, 16.265], [6.755, 8.137, 24.525], [2.382, 6.703, 17.159], [6.761, 9.571, 22.997], [8.513, 0.48, 22.513], [1.409, 0.562, 20.343], [8.494, 5.901, 20.372], [6.754, 4.322, 22.994], [10.179, 1.814, 20.549], [10.253, 2.889, 24.521], [3.255, 0.446, 24.462], [8.507, 6.985, 24.095], [3.254, 2.887, 24.519], [5.5, 4.751, 18.285], [10.222, 9.776, 20.905], [1.507, 8.455, 22.697], [10.252, 5.697, 24.464], [3.258, 9.571, 22.994], [0.921, 6.202, 13.338], [2.964, 3.326, 16.916], [4.919, 3.882, 14.856], [4.976, 9.626, 13.723], [7.069, 8.524, 14.733], [0.801, 3.86, 12.313], [1.469, 3.131, 14.651], [9.076, 7.005, 14.452], [5.388, 7.319, 18.41], [3.01, 7.842, 13.717], [8.023, 1.559, 16.738], [8.745, 4.977, 15.983], [8.557, 4.43, 18.827], [1.431, 3.708, 16.197], [8.758, 1.874, 15.104], [7.348, 0.092, 16.572], [1.304, 4.626, 18.909], [10.582, 3.066, 17.048], [3.329, 0.139, 17.137]]}, "run_times": ["melt and quench of 2 cells with the learned potential PET-MAD, 64 runs (163 atoms): 2,195 to 5,053 s each on 4 vCPUs (AMD EPYC, Intel Xeon).", "r²SCAN relaxation, 128 runs (163 atoms): 127 to 901 s each on 16 vCPUs (AMD EPYC, Intel Xeon).", "HSE06 single point, 4 runs (163 atoms): 440 to 866 s each on 16 vCPUs (AMD EPYC, Intel Xeon)."]}